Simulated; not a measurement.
{"formula": "KRu4O8", "space_group": "I4/m", "property": "orbital make-up of the electronic states", "method": {"name": "r²SCAN, with Löwdin's projections of the states", "program": "our DFT code", "known_error": "In our tests on 61 crystals, our DFT code and VASP agreed within 0.05 eV on a centre and 1 point on a share nine times in ten, but another choice of orbitals often changes a share by 10 to 60% of itself, and typically moves a centre by 0.1 eV, or by 0.3 for an early metal's d and 0.7 for a metal's p."}, "notes": ["Our DFT code projects the states on free atoms' orbitals, made orthogonal by Löwdin's method, and our own script averages over energy, so counts and shares are approximate.", "A shell's centre is the mean energy of the middle 80% of its filled states, over all its element's atoms, and its marks are the means around their 10% and 90% points. Its count includes its share of the bonds, so a formally empty shell has one too.", "What a shell has below the lowest energy that is counted, as in the 2s bands of N, O and F, is left out, so its count can be short.", "Energies are from the Fermi level, and states are counted down to −12 eV, or −17 for K 3p. A shell may have gaps between its marks, so its centre is a mean and needn't be a level. Weight in a distant band can pull a mark far out, and the centre too.", "Densities of states are of both spins, and are converged to about 5%, except beside narrow peaks and in dips. Those at the Fermi level are averaged over about 0.1 eV, so beside a steep edge they take in its tail.", "The empty d shell of K isn't projected on, though those of Ca, Sr and Ba are. So the other atoms' figures take in part of that weight, and can read up to about a fifth higher than they would beside one of those three.", "The rest of the states lies in shells that aren't named, such as most elements' outer s, or in no orbital, as between the atoms. Most metals' empty p shells aren't projected on, so their neighbours' counts and shares take in part of that weight.", "The remaining notes are on the crystal's structure and ground state.", "Without a U, r²SCAN can turn an insulating oxide or halide with moments into a metal.", "r²SCAN can give a metal moments that are too large, or that the real one lacks, and can choose the wrong order."], "caution": "The crystal's structure or ground state is in some doubt; see the notes after the results.", "values": {"filled_shells": {"K 3p": {"electrons_per_atom": 6.0, "centre_eV": -13.77, "lower_mark_eV": -14.2, "upper_mark_eV": -13.6}, "Ru 4d": {"electrons_per_atom": 6.0, "centre_eV": -3.34, "lower_mark_eV": -7.4, "upper_mark_eV": -0.5}, "O 2p": {"electrons_per_atom": 4.8, "centre_eV": -5.03, "lower_mark_eV": -7.4, "upper_mark_eV": -2.2}}, "states_at_the_fermi_level_per_eV_per_atom": 0.3, "mean_states_per_eV_per_atom_in_ranges_from_the_fermi_level": {"−1.5 to 0 eV": 0.67, "−0.3 to 0 eV": 0.18, "0 to 0.3 eV": 0.3, "0 to 1.5 eV": 0.36}, "shares_at_the_fermi_level_percent": {"Ru 4d": 80, "O 2p": 18, "the rest": 2}, "states_at_the_fermi_level_per_eV_per_atom_of_its_element": {"Ru 4d": 0.79, "O 2p": 0.089}}, "structure": {"cell": {"a": 9.868, "c": 3.157}, "sites": [["K", "2a", 0, 0, 0], ["Ru", "8h", 0.1479, 0.331, 0], ["O", "8h", 0.0457, 0.6593, 0], ["O", "8h", 0.3017, 0.6497, 0]], "relaxed_in": "r²SCAN", "starting_structure": "a measured one from the Crystallography Open Database"}, "ground_state": {"method": "r²SCAN", "program": "our DFT code", "energy_above_hull_meV_per_atom": 0, "magnetic_order": "antiferromagnetic"}, "notes_on_the_results": {"notes": ["Within 1.5 eV of the Fermi level the density of states, per eV and atom and averaged over about 0.1 eV, is highest (0.92) at −0.65 eV. It stays above half of that from −1.73 to −0.33 eV, which reaches beyond those 1.5 eV. Within 1.5 eV of the Fermi level it is lowest (0.000) at the upper end of that range.", "The remaining notes are on the crystal's structure and ground state.", "A non-collinear magnetic order, of which none was calculated, is likely to be lower.", "The ground state leaves out spin–orbit coupling, which is strong on Ru, and can change or remove the moments, and with them the order and any gap."]}, "run_times": {"this_property": ["Our DFT code, r²SCAN single point with density of states (13 atoms, 12×12×12 k-mesh, 22×22×22 k-mesh for the density of states, spin-polarised): 6.1 min on 16 vCPUs (AMD EPYC)."]}}